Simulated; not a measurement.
{"formula": "Sc2HfAl9", "space_group": "P4/mmm", "property": "phonon-limited electrical resistivity", "method": {"name": "Harmonic phonons and their coupling to the electrons by linear response in PBEsol, with spin–orbit coupling, and then the Boltzmann equation, whose result our own script scales to the converged plasma energy", "program": "dft", "known_error": "In our tests on 16 heavy metals it gave 0.6 to 1.3 times the measured resistivities, and typically 0.85 times."}, "notes": ["The mesh of phonons stands for a supercell 12 Å wide. The electrons' smearing of 0.4 eV, with which the phonons were calculated, can hide a weak charge-density wave. For the sums over the Fermi surface, the phonons and their coupling were interpolated onto a much denser mesh.", "The resistivity that is given without an axis is the inverse of the conductivity's mean over directions, the mean free path is a mean too, and the plasma energy a root mean square.", "In our tests on 19 superconductors, which were without spin–orbit coupling, λ in PBEsol missed the value inferred from experiment by a factor of 1.4 on average.", "It's in PBEsol since we don't run r²SCAN's linear response with spin–orbit coupling."], "caution": "Some of these results are doubtful; see the notes after them.", "values": {"resistivity_300K_microohm_cm": 9.6, "resistivity_by_axis_300K_microohm_cm": {"a": 9.5, "c": 9.8}, "resistivity_rise_300K_percent_per_K": 0.4, "resistivity_77K_microohm_cm": 0.9, "resistivity_of_8nm_wire_along_best_of_three_axes_300K_microohm_cm": 30, "current_weighted_mean_free_path_300K_nm": 17, "drude_lifetime_300K_fs": 18, "electronic_thermal_conductivity_by_wiedemann_franz_300K_W_per_m_K": 76, "plasma_energy_eV": 5.4, "plasma_energy_by_axis_eV": {"a": 5.4, "c": 5.3}, "root_mean_square_fermi_speed_1e6_m_per_s": 0.73, "states_of_both_spins_at_fermi_level_per_eV_per_atom": 0.34, "electron_phonon_coupling_lambda": 0.26, "transport_electron_phonon_coupling": 0.27, "phonon_energy_below_which_half_of_the_transport_coupling_lies_meV": 30, "phonon_energy_below_which_half_of_the_resistivity_at_77K_lies_meV": 20}, "structure": {"cell": {"a": 4.08, "c": 12.206}, "sites": [["Sc", "2g", 0, 0, 0.3325], ["Hf", "1a", 0, 0, 0], ["Al", "1c", 0.5, 0.5, 0], ["Al", "2e", 0, 0.5, 0.5], ["Al", "2h", 0.5, 0.5, 0.3329], ["Al", "4i", 0, 0.5, 0.1666]], "relaxed_in": "r²SCAN", "starting_structure": "a calculated one from the Alexandria database"}, "ground_state": {"method": "r²SCAN", "program": "dft", "energy_above_hull_meV_per_atom": 4, "magnetic_order": "none"}, "notes_on_the_results": {"notes": ["The values aren't for the structure given, but for the one to which it relaxes again in PBEsol without spin–orbit coupling, where its volume is 0.9% smaller.", "In μΩ cm, the resistivity is 1207 times the transport coupling, λ_tr, over the square of the plasma energy in eV, times 0.90 for how fully 300 K excites the phonons, and times 0.93 for the rest: the current favours the states that scatter least, and the bands change within kT of the Fermi level. The rise with temperature and the value at 77 K are by Ziman's formula, which at 77 K lay 10 to 80% above the full Boltzmann equation in our tests.", "The wire is a square one along a, the best of three directions at right angles, whose walls scatter every electron diffusely. Wires in other directions may differ: in our two tests on cubic metals, they gave up to 7% more in NiAl, and about twice as much in ReO₃.", "The mean free path isn't scaled to the converged plasma energy, and its convergence with the mesh for the Fermi surface wasn't checked. With an eighth of the points on the mesh for the Fermi surface, the resistivity comes out within 1%, and the wire's differs by under 1%. The full mesh's density of states is within 3% of the converged one. The phonons' own mesh wasn't refined. The phonons were calculated directly at none of the wavevectors that would double the primitive cell, so an instability there could be missed."]}, "run_times": {"this_property": ["PBEsol single point, 2 runs (12 atoms): 8 s (50 k-points) and 17 s (432 k-points) on 4 vCPUs (Intel Xeon).", "PBEsol relaxation (12 atoms, 243 k-points, 5 steps): 18 s on 4 vCPUs (Intel Xeon).", "PBEsol+SOC DFPT electron–phonon coupling with its ground state, Boltzmann resistivity and Eliashberg equations (12 atoms, 243 k-points, 9-point q-mesh, 4,608-point fine k- and q-mesh): 37 min on 60 vCPUs (Intel Xeon).", "Together these used 37 vCPU-hours."]}}